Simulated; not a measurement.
{"formula": "Nd3Ga", "space_group": "Pm-3m", "property": "optical response and colour of a metal", "method": {"name": "r²SCAN", "program": "our DFT code", "known_error": "In our tests on 21 metals, its reflectance near 633 nm missed the measured one by 4 percentage points in the median, but by 19 to 28 in copper, TiN and AuAl₂, and in an earlier test by 38 in VN."}, "notes": ["The spectrum is that of independent particles, without local fields or spin–orbit coupling. The free electrons' damping isn't calculated, but taken as 0.1 eV. The transitions between bands are smeared by 0.1 eV, and their lifetimes, which would smooth peaks and dips, are left out.", "A reflectance is a flat surface's at normal incidence, and the colour is that of its mirror reflection in daylight. They and ε are means over polarisations. The film is free-standing and has that mean ε, and the sunlight is AM1.5G. The sphere is far smaller than the wavelength, and a value for a range is a mean over photon energy. The dip is the lowest clear local minimum from 390 to 750 nm, and its place is only rough.", "The 4f electrons of Nd are held in the core, so every transition from or to them is missing.", "The lowest plasmon is taken as the first energy at which ε₁ rises through zero with an ε₂ under 2, or under 5 if that zero is sharp. The strongest peak of energy loss can lie far higher. Over 8 eV ε₁ often grazes zero, so the plasmon can be many eV wide, and another zero could have counted. Its energy hasn't been tested against measurement.", "The remaining notes are on the crystal's structure and ground state.", "A real form can lie above another if it is made at high pressure or temperature. DFT can also misrank two forms, as r²SCAN puts rutile above anatase, and hcp Co above bcc.", "Nd is calculated as trivalent, with its 4f electrons held in the core, so their moment and levels are left out. Its PAW file is pslibrary's, regenerated with an added f projector that was set by agreement with VASP."], "caution": "The crystal's structure or ground state is in some doubt; see the notes after the results.", "structure": {"cell": {"a": 4.849}, "sites": [["Nd", "3c", 0, 0.5, 0.5], ["Ga", "1a", 0, 0, 0]], "relaxed_in": "r²SCAN", "starting_structure": "a calculated one from the Materials Project"}, "values": {"unscreened_plasma_energy_of_free_electrons_eV": 4.07, "lowest_plasmon_eV": 12.54, "interband_onset_eV": null, "reflectance_percent": {"450 nm": 57, "550 nm": 68, "633 nm": 64, "650 nm": 64}, "permittivity_at_633_nm": {"ε1": -5.7, "ε2": 32}, "dip_in_reflectance": {"wavelength_nm": 390, "reflectance_percent": 46}, "interband_ε2": {"0.5 eV": 31, "0.75 eV": 39, "1 eV": 29, "1.25 eV": 32, "1.5 eV": 37, "2 eV": 31, "3 eV": 10, "5 eV": 8.4}, "plasmonic_quality_−ε1/ε2_at_633_nm": 0.18, "colour_CIELAB": {"L*": 85, "a*": -5, "b*": 7, "C*": 9}, "sunlight_absorbed_by_an_opaque_piece_percent": 38, "daylight_through_a_10_nm_film_percent": 17, "absorption_of_a_small_sphere_in_water_um2_per_um3": {"400 to 700 nm": 16, "700 to 1350 nm": 4.0}, "mean_interband_ε2_from_800_to_2500_nm": 34}, "ground_state": {"method": "r²SCAN", "program": "our DFT code", "energy_above_hull_meV_per_atom": 73, "magnetic_order_without_4f_moments": "none"}, "notes_on_the_results": {"notes": ["The mean ε₁ first rises through zero at 0.96 eV, but with an ε₂ of 32 that is too damped to count as a plasmon. The lowest zero that is sharp, or has little loss, is the plasmon at 12.54 eV.", "Up to 8 eV, the mean ε₂ of the transitions between bands has local peaks of 37 at 1.4 eV and 14 at 3.4 eV. It is already over 1 at 0.3 eV, the lowest energy that is looked at, so no onset is given. A clear window, in which it stays under 1 just above the plasmon, is looked for only where the plasmon lies under 5 eV.", "Between 0.5 and 5 eV, a small sphere of it in water absorbs with its most prominent peak at 3.06 eV, where its cross-section for each volume is 32 μm² per μm³ and ε is −2.8 + 10i. By 5 eV that cross-section has risen further, to 64. The sphere's plasmon needs ε₁ near −3.5 and a small ε₂.", "The remaining notes are on the crystal's structure and ground state.", "Another structure of this formula, one from Alexandria in space group I-4, lies 29 meV per atom below the crystal."]}, "run_times": {"this_property": ["Our DFT code, r²SCAN single point with independent-particle optics (4 atoms, 9×9×9 k-mesh, 47 empty bands): 54 s on 4 vCPUs (AMD EPYC)."]}}